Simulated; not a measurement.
{"formula": "NiSnTe", "space_group": "Pca2_1", "property": "optical response and colour of a metal", "method": {"name": "r²SCAN", "program": "dft", "known_error": "In our tests on 21 metals, its reflectance near 633 nm missed the measured one by 4 percentage points in the median, but by 19 to 28 in copper, TiN and AuAl₂, and in an earlier test by 38 in VN."}, "notes": ["The spectrum is that of independent particles, without local fields or spin–orbit coupling. The free electrons' damping isn't calculated, but taken as 0.1 eV. The transitions between bands are smeared by 0.1 eV, and their lifetimes, which would smooth peaks and dips, are left out.", "A reflectance is a flat surface's at normal incidence, and the colour is that of its mirror reflection in daylight. They and ε are means over polarisations. The film is free-standing and has that mean ε, and the sunlight is AM1.5G. The sphere is far smaller than the wavelength, and a value for a range is a mean over photon energy.", "The lowest plasmon is taken as the first energy at which ε₁ rises through zero with an ε₂ under 2, or under 5 if that zero is sharp. The strongest peak of energy loss can lie far higher. Over 8 eV ε₁ often grazes zero, so the plasmon can be many eV wide, and another zero could have counted. Its energy hasn't been tested against measurement."], "structure": {"cell": {"a": 6.316, "b": 6.317, "c": 6.313}, "sites": [["Ni", "4a", 0.0034, 0.245, 0], ["Sn", "4a", 0.1376, 0.616, 0.1357], ["Te", "4a", 0.129, 0.124, 0.3679]], "relaxed_in": "r²SCAN", "starting_structure": "a calculated one from the Alexandria database"}, "values": {"unscreened_plasma_energy_of_free_electrons_eV": 1.59, "least_unscreened_plasma_energy_over_polarisations_eV": 1.31, "polarisation_of_plasmon_and_onset": "along b", "lowest_plasmon_eV": 16.73, "interband_onset_eV": null, "reflectance_percent": {"450 nm": 60, "550 nm": 60, "633 nm": 60, "650 nm": 60}, "permittivity_at_633_nm": {"ε1": 4.6, "ε2": 34}, "interband_ε2": {"0.5 eV": 17, "0.75 eV": 31, "1 eV": 32, "1.25 eV": 36, "1.5 eV": 40, "2 eV": 33, "3 eV": 20, "5 eV": 7.2}, "colour_CIELAB": {"L*": 82, "a*": 1, "b*": 0, "C*": 1}, "sunlight_absorbed_by_an_opaque_piece_percent": 41, "daylight_through_a_10_nm_film_percent": 14, "width_of_hyperbolic_range_eV": 0.0, "absorption_of_a_small_sphere_in_water_um2_per_um3": {"400 to 700 nm": 9.7, "700 to 1350 nm": 2.6}, "mean_interband_ε2_from_800_to_2500_nm": 32}, "ground_state": {"method": "r²SCAN", "program": "dft", "energy_above_hull_meV_per_atom": 48, "magnetic_order": "none"}, "notes_on_the_results": {"notes": ["The free electrons' plasma energy is 1.59 eV (1.6 along a, 1.8 along b and 1.3 along c). The plasmon is given for light polarised along b, where the crystal conducts best. That polarisation's ε₁ first rises through zero at 0.27 eV, but with an ε₂ of 49 that is too damped to count as a plasmon. The lowest zero that is sharp, or has little loss, is the plasmon at 16.73 eV.", "Up to 8 eV, the mean ε₂ of the transitions between bands has a local peak of 41 at 1.6 eV. For light polarised along b, the ε₂ of the transitions between bands is already over 1 at 0.3 eV, the lowest energy that is looked at, so no onset is given. A clear window, in which it stays under 1 just above the plasmon, is looked for only where the plasmon lies under 5 eV.", "At 633 nm, depending on the polarisation, it reflects 58% along a, 63% along b and 59% along c, a contrast of 5 points.", "The absorption of a small sphere of it in water has no strong, clear peak between 0.5 and 5 eV, but rises to 73 μm² per μm³ by 5 eV. The sphere's plasmon needs ε₁ near −3.5 and a small ε₂.", "From 1.96 eV to 2.57 eV, ε₁ is negative for one polarisation and positive for another. But to count as hyperbolic it has to be larger in size than ε₂ in both, and no such range is 0.05 eV wide. Within that stretch it comes nearest at 2.28 eV, where ε is 4.0 + 31i along a, −3.6 + 28i along b and 0.42 + 30i along c.", "The remaining notes are on the crystal's structure and ground state.", "Another structure of this formula, one built by analogy in space group Pbca, lies 43 meV per atom below the crystal."]}, "run_times": {"this_property": ["r²SCAN single point with independent-particle optics (12 atoms, 250 k-points, 190 bands, k·p interpolation between the k-points): 6.5 min on 4 vCPUs (Intel Xeon)."]}}